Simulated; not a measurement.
{"formula": "HfVFe", "space_group": "Imma", "property": "magnetic moments under pressure", "method": {"name": "r²SCAN, from cells of slightly less and more volume with the shape and atoms relaxed, at 0 K", "program": "dft", "known_error": "In our tests of r²SCAN on three strongly magnetic metals, the net moment's fall with pressure was within 12% of the measured one in two of them, but three times too small in YFe₂, and in 29 crystals whose d ln m/d ln V was 1 or more, another meta-GGA found no magnetic order in half, and typically differed by a factor of two in the rest."}, "notes": ["The values leave out spin–orbit coupling.", "The remaining notes are on the crystal's structure and ground state.", "r²SCAN can give a metal moments that are too large, or that the real one lacks, and can choose the wrong order."], "caution": "The crystal's structure or ground state is in some doubt; see the notes after the results.", "values": {"log_moment_slope_with_log_volume": 2.93, "hydrostatic_bulk_modulus_GPa": 135}, "structure": {"cell": {"a": 5.144, "b": 5.055, "c": 7.055}, "sites": [["Hf", "4e", 0, 0.25, 0.6273], ["V", "4c", 0.25, 0.25, 0.25], ["Fe", "4a", 0, 0, 0]], "relaxed_in": "r²SCAN", "starting_structure": "a calculated one from the Alexandria database"}, "ground_state": {"method": "r²SCAN", "program": "dft", "energy_above_hull_meV_per_atom": 0, "magnetic_order": "ferrimagnetic", "kind_of_order_is_decided_in_this_method": false}, "notes_on_the_results": {"notes": ["With 2% less and more volume (steps of 0.02 in ln V), and the shape and atoms relaxed, in the same magnetic order, the pressure changes by +2.80 and −2.61 GPa, which is a bulk modulus of 135 GPa. Each 1% of volume changes a by 0.33%, b by 0.28% and c by 0.39%.", "The integral of the spin density's size, which is 1.23 μB per atom, changes by −6.07% when squeezed and by +5.66% when stretched, so d ln m/d ln V is 2.93. The net moment changes by +0.002 and +0.002 μB per formula unit.", "The remaining notes are on the crystal's structure and ground state.", "The magnetic order is undecided, since the lowest states are too close to rank with confidence."]}, "run_times": {"this_property": ["r²SCAN relaxation in a fixed cell, 6 runs (6 atoms, 10×10×10 k-mesh, spin-polarised): from 16 s (1 step) to 30 s (3 steps) on 16 vCPUs, summing to 2.3 min."]}}